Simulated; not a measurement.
{"formula": "Tb3CuSnS7", "space_group": "P6_3", "property": "point defect", "of": {"defect": "Zr on Tb's site"}, "method": {"name": "DD-RSH-CAM supercell at one k-point, with the atoms held where r²SCAN left them after a search in PBEsol, and corrected for its size", "program": "VASP 6.6.1, with our DFT code for the band gap and the permittivities, and pydefect 0.10.1 for the correction", "known_error": "Seventeen donors' levels were 0.19 eV from measured ones on average, but the six deeper than 0.1 eV were 0.4 off and the worst 1.7."}, "notes": ["Charges from +1 to −1 were calculated, in a supercell of 48 atoms whose images lie 9.8 Å apart. There, at one mean-value k-point, away from Γ, VASP relaxed eleven defect structures with PBEsol, and then, with r²SCAN, the best at each charge that the defect held. A relaxation stops, often at its first step in the second functional, once it is predicted to gain under 4 meV more in the first or 8 meV in the second, and that gain is counted. One that runs out of steps may have up to 50 meV left. The size correction (after Kumagai and Oba) uses a static permittivity of 14.5 to 15.6 by axis.", "Where Zr has a partly filled d or f shell, its levels are less sure, since its structures and spins come from semilocal functionals, and a hybrid too can misplace such a shell.", "Only the nearest neighbours are listed, so longer bonds may be left out.", "The remaining notes are on the crystal's structure and ground state.", "Tb is calculated as trivalent, with its 4f electrons held in the core, so their moment and levels are left out. Its PAW file is pslibrary's, regenerated with an added f projector that was set by agreement with VASP.", "r²SCAN puts Cu's and Ag's filled d levels too high, so such a compound's gap is typically 0.6 to 1.1 eV too narrow, and can close.", "The ground state's values with spin–orbit coupling are our DFT code's without it, plus the changes that VASP finds in r²SCAN, since our DFT code can't add it with our PAW files that hold 4f electrons in the core."], "caution": "Some of these results are doubtful; see the notes after them.", "values": {"host_band_gap_eV": 2.96, "stable_charges": null, "transition_levels": [{"charges": "+1/-1", "above_valence_band_eV": null, "below_conduction_band_eV": null}]}, "structure": {"cell": {"a": 9.756, "c": 6.251}, "sites": [["Tb", "6c", 0.1522, 0.3601, 0], ["Cu", "2a", 0, 0, 0.1122], ["Sn", "2b", "1/3", "2/3", 0.4342], ["S", "2b", "1/3", "2/3", 0.815], ["S", "6c", 0.0829, 0.5615, 0.2555], ["S", "6c", 0.1152, 0.2604, 0.5802]], "relaxed_in": "r²SCAN", "starting_structure": "a calculated one from the Materials Project"}, "ground_state": {"method": "r²SCAN", "program": "our DFT code", "energy_above_hull_meV_per_atom": 1, "magnetic_order_without_4f_moments": "none"}, "notes_on_the_results": {"notes": ["VASP then ran DD-RSH-CAM on two of the defect's structures and on the perfect cell, with the atoms held. Those are the states that were stable in r²SCAN or might become so, with any other spin that lay lowest in PBEsol but that neither of the two could hold, and the hybrid hasn't tested any other charge. The valence-band top is the perfect cell's highest level, moved by r²SCAN's step from its k-point to the true top, and the gap of 3.0 eV is DD-RSH-CAM's by our DFT code. These values leave out spin–orbit coupling, which hardly changes the ground state's gap. The 4f electrons of Tb are held in the core, so any band edge, level or trapping that they would bring is left out. DD-RSH-CAM's share of exact exchange falls from 100% at short range to 14% at long range, which is the inverse of the crystal's electronic permittivity, and is half way between at 0.4 Å. In our tests DD-RSH-CAM gives Cu₂O its measured gap, but makes those of CuCl, CuBr and CuI 0.5 to 0.8 eV too wide.", "The study in r²SCAN has these doubts. At a charge of −1, but for the move of the conduction-band bottom to HSE06's, electrons are bound hardly more deeply than in the perfect crystal, if at all, and may lie on the host. So that charge isn't counted. Whether a charge more negative than 0 is stable isn't known, since that turns on an energy that this method can't give. The hybrid ran only on its structures, so a level beside a charge of −1 isn't settled here either.", "As the Fermi level rises through the gap, the defect's charge seems to go from +1 to −1. (+1/−1) isn't settled: at a charge of 0, the search for a trapped electron found only one that has at most a quarter of its orbital on any one atom, and whose depth this method can't give. Such a carrier can still be a small polaron that one atom shares with its neighbours. By r²SCAN or r²SCAN+rVV10, with the self-interaction taken out, most that we examined had over two thirds of their orbital on seven atoms. Whatever that state's energy, the charges +1 and −1 cross 2.26 eV above the valence-band top and 0.71 eV below the conduction-band bottom, so the donor level is at least that deep. The charge of −1 may not be stable at all, since the state at a charge of 0 may lie lower.", "Counting from the valence-band top, the study from r²SCAN's energies, in HSE06's gap of 2.6 eV, has (+1/−1) unsettled at 2.00 eV. Not all of that study's levels are settled.", "At a charge of +1, it has 7 S at 2.54 to 3.08 Å and 1 Cu at 2.99 Å, where Tb had 7 S at 2.73 to 3.15 Å and 1 Cu at 3.13 Å. At a charge of −1, it has 7 S at 2.55 to 3.01 Å and 1 Cu at 3.19 Å, where Tb had 7 S at 2.73 to 3.15 Å and 1 Cu at 3.13 Å."]}, "run_times": {"this_property": ["Our DFT code, r²SCAN DFPT permittivity and Born charges with their ground state (24 atoms, 45 k-points, 288-point k-mesh for the field's response in a reduced basis): 8.8 min on 16 vCPUs (AMD EPYC).", "Our DFT code, RPA@r²SCAN dielectric matrix at one q-point with its ground state (24 atoms, 2 k-points, 2,149 empty bands, 100 eV screening cutoff): 1.7 min on 16 vCPUs (AMD EPYC).", "Our DFT code, DD-RSH-CAM single point (24 atoms, 36 k-points): 3.9 min on 16 vCPUs (AMD EPYC).", "Our DFT code, DD-RSH-CAM's screened stand-in single point with band energies (24 atoms, 36 k-points, bands at 1 k-point): 5.5 min on 16 vCPUs (AMD EPYC).", "Our DFT code, r²SCAN single point (24 atoms, 36 k-points): 23 s on 4 vCPUs (AMD EPYC).", "Our DFT code, HSE06 single point with band energies (24 atoms, 36 k-points, bands at 1 k-point): 4.8 min on 16 vCPUs (AMD EPYC).", "Our DFT code, r²SCAN single point with band energies (24 atoms, 45 k-points, bands at 4 k-points): 35 s on 4 vCPUs (AMD EPYC).", "Our DFT code, r²SCAN DFPT Γ-point phonons, permittivity and Born charges with their ground state (24 atoms, 45 k-points, 288-point k-mesh for the field's response in a reduced basis): 32 min on 16 vCPUs (AMD EPYC).", "pydefect, finite-size charge corrections, 16 runs: 2 s each on 4 vCPUs (Intel Xeon), summing to 32 s.", "Its runs, timed or not, include those on the perfect crystal, and the semilocal search for the defect's structures."]}}